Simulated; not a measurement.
{"series": "addition to dangling bonds, as the crystal changes (reaction: SiCl₂(g) → SiCl₂*; face: (110); cover of the other sites: H; site: two bonded surface atoms)", "what_changes": "the crystal", "about": "These values are gathered from the members' own records, and the series may have further members that aren't given here. A pair of members is compared in the methods that have both. The methods disagree on it if two put it in opposite orders, each by more than any stated margin, and it's otherwise too close to tell if one is within that margin. Signs are counted likewise. A percentage is null where the mean size is within the margin. Agreement between methods doesn't show that they're right.", "quantities": [{"quantity": "the largest rise on the whole way from the reactants to the products, any desorption included, in eV", "methods_and_checks": ["Plane-wave PAW DFT on slabs in the DFT code, with no zero-point terms. A learned potential proposed the structures, r²SCAN+rVV10 converged them, and any other method is a single point on those. This sort of step missed our check against measurements. Against the measured activation energy of acetylene's sticking on Si(001), with zero-point terms added and the lowest of our mechanisms, r²SCAN+rVV10 was 0.50 eV too low (311% of its size). On the same structures the error was 0.48 eV (302%) in HSE06-D3(BJ), 0.41 eV (255%) in rev-vdW-DF2, 0.01 eV (6%) in RPBE. An apparent activation energy of sticking is only a rough measure of the saddle's energy from the gas. RPBE has no dispersion term, so can put a state that dispersion binds, as it does a large adsorbed molecule, far too high. The methods' agreement is therefore also counted without it. A value “on a cluster” is a hybrid's on the slab, corrected to the named method on a cluster that is cut from it, and so isn't independent of that hybrid's."], "members": [{"member": "Ge, at two bonded surface atoms (bare Ge and bare Ge)", "note": "No saddle was found.", "r²SCAN+rVV10": 0.0}, {"member": "Si, at two bonded surface atoms (bare Si and bare Si)", "note": "No saddle was found.", "r²SCAN+rVV10": 0.0}]}, {"quantity": "the reaction energy, in eV", "methods_and_checks": ["Plane-wave PAW DFT on slabs in the DFT code, with no zero-point terms. A learned potential proposed the structures, r²SCAN+rVV10 converged them, and any other method is a single point on those. This sort of step missed our check against measurements. Against the measured activation energy of acetylene's sticking on Si(001), with zero-point terms added and the lowest of our mechanisms, r²SCAN+rVV10 was 0.50 eV too low (311% of its size). On the same structures the error was 0.48 eV (302%) in HSE06-D3(BJ), 0.41 eV (255%) in rev-vdW-DF2, 0.01 eV (6%) in RPBE. An apparent activation energy of sticking is only a rough measure of the saddle's energy from the gas. RPBE has no dispersion term, so can put a state that dispersion binds, as it does a large adsorbed molecule, far too high. The methods' agreement is therefore also counted without it. A value “on a cluster” is a hybrid's on the slab, corrected to the named method on a cluster that is cut from it, and so isn't independent of that hybrid's."], "members": [{"member": "Ge, at two bonded surface atoms (bare Ge and bare Ge)", "r²SCAN+rVV10": -1.85, "HSE06-D3(BJ)": -1.89, "rev-vdW-DF2": -1.24, "RPBE": -0.72, "ωB97M-V on a cluster": -1.53}, {"member": "Si, at two bonded surface atoms (bare Si and bare Si)", "r²SCAN+rVV10": -2.43, "CCSD(T) on a cluster": -2.22, "HSE06-D3(BJ)": -2.44, "rev-vdW-DF2": -1.97, "RPBE": -1.46, "ωB97M-V on a cluster": -2.06}], "agreement": {"margin": 0.03, "all methods but RPBE and ωB97M-V on a cluster and CCSD(T) on a cluster": {"on_each_member's_sign": {"agree": 2, "disagree": 0}, "on_each_pair's_order": {"agree": 1, "disagree": 0}}, "all methods": {"on_each_member's_sign": {"agree": 2, "disagree": 0}, "on_each_pair's_order": {"agree": 1, "disagree": 0}}, "HSE06-D3(BJ) against r²SCAN+rVV10": {"on_each_member's_sign": {"agree": 2, "disagree": 0}, "on_each_pair's_order": {"agree": 1, "disagree": 0}, "mean_difference": -0.025, "mean_absolute_difference_as_percent_of_the_mean_size": 1.2, "mean_absolute_difference_in_changes_between_members_as_percent_of_their_mean_size": 5.2}, "rev-vdW-DF2 against r²SCAN+rVV10": {"on_each_member's_sign": {"agree": 2, "disagree": 0}, "on_each_pair's_order": {"agree": 1, "disagree": 0}, "mean_difference": 0.535, "mean_absolute_difference_as_percent_of_the_mean_size": 25.0, "mean_absolute_difference_in_changes_between_members_as_percent_of_their_mean_size": 25.9}, "RPBE against r²SCAN+rVV10": {"on_each_member's_sign": {"agree": 2, "disagree": 0}, "on_each_pair's_order": {"agree": 1, "disagree": 0}, "mean_difference": 1.05, "mean_absolute_difference_as_percent_of_the_mean_size": 49.1, "mean_absolute_difference_in_changes_between_members_as_percent_of_their_mean_size": 27.6}, "ωB97M-V on a cluster against r²SCAN+rVV10": {"on_each_member's_sign": {"agree": 2, "disagree": 0}, "on_each_pair's_order": {"agree": 1, "disagree": 0}, "mean_difference": 0.345, "mean_absolute_difference_as_percent_of_the_mean_size": 16.1, "mean_absolute_difference_in_changes_between_members_as_percent_of_their_mean_size": 8.6}}}]}